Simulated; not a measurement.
{"material": "amorphous SiO₂/largely crystalline HfO₂ with an oxide layer of Ba, at 3.6×10¹⁴ cations/cm²", "family": "thinner and thicker dipole layers between amorphous silica and largely crystalline hafnia", "design": {"dopant": "Ba", "codopant": null, "share": 50, "cations": 4}, "added_cations_1e14_per_cm2": {"Ba": 3.63}, "method": "Learned potentials made this structure. NEP89 quenched the two films, and PET-MAD relaxed them, and then, with every mass set to 25 u, melted the middle of the stack at 5000 K, held it at 3200 K for 4.5 ps, cooled it to 1400 K in 9 ps and then to 100 K, and relaxed it. r²SCAN at 500 eV (PAW, Γ point, dipole correction) then relaxed it for up to 12 steps, towards 0.12 eV/Å. Atoms tagged 0 stayed where the potentials put them, and those tagged 2 moved as one body. The undoped stacks' and crystalline oxides' values were calculated beforehand in the DFT code, with the same PAW files. A threshold shift is the vacuum step of a blank, which is the same stack with a layer of HfO₂, less this stack's. The blank's layer has as many cations as this one. What HSE06 adds to the blank is taken from a blank with eight. No cell was tested for whether bonds still join the silica to the hafnia.", "check_against_measurements": "At this dose the method failed its check. With La, Al and Y, mean shifts from the blank were 0.165 V off, where predicting no shift gives 0.166, though the three came out in the measured order. From the stack with no layer, which wasn't the check's zero, they were 0.05 V off. The measured values were interpolated or scaled from other doses, and the other elements and quantities are unchecked at this one. No measured shift was compared for Ba.", "limits": "There is no silicon channel, gate metal or fixed charge, and the layer was put at the interface by hand. The potentials have no explicit long-range electrostatics. PET-MAD's energies favour large dipoles more than r²SCAN's do, so it probably exaggerates differences between layers. The slab's free faces can set its gap. The melt's height is fixed by an assumed volume for each oxide, which the added thickness mostly repeats.", "note": "This is one small glass. Its step scatters from glass to glass by 0.6 to 1.2 V, depending on the layer, so only the mean of many is a prediction. A state's shares are as the DFT code divides it among the atoms, and another division would give other shares.", "zero_of_the_shifts": "The blank only adds HfO₂ to HfO₂, which should shift nothing, yet its vacuum step lies 0.21 ± 0.05 V from that of the stack with no layer, for an unknown cause. So the zero of these shifts is unsure by about that much, and those from the blank were mostly more negative than the measured ones.", "threshold_shift_of_all_cells_V": {"mean": -0.871, "standard_error": 0.087, "cells": 127, "mean_from_the_stack_with_no_layer": -0.658}, "r2SCAN": {"vacuum_step_hafnia_less_silica_eV": 0.545, "slab_gap_eV": 3.507, "highest_filled_state_shares": {"O": 0.96, "Si": 0.0, "Hf": 0.04, "Ba": 0.0}, "lowest_empty_state_shares": {"O": 0.7, "Si": 0.26, "Hf": 0.01, "Ba": 0.03}, "threshold_shift_V": -2.337, "largest_force_left_eV_per_angstrom": 0.072, "dopants": {"Ba": {"effective_coordination_number": 5.38, "oxygen_bond_angstrom": 2.695, "share_of_its_oxygens_on_Si": 0.44, "share_of_its_oxygens_on_Hf": 0.72}}, "Si_O_Si_bridges": 44, "oxygens_on_one_Si": 8, "O_O_bonds": 0}, "structure_from_the_learned_potentials": {"cell_angstrom": [10.5, 10.5, 28.0], "elements": "O Si O O O O O O O O O O O Si Si Si O O Si Si O O O O Si Si O Si Si O Si O Si O O O O Si O Si Si O O O Si O O O O O Si O O O O O O O Si O Si O Si O O Si Si Si Si O O O O Hf O O O Hf O O O Hf O O Hf O O Hf Hf O O Hf O O O O Hf O O O O Hf Hf O Hf O Hf Hf O Hf O O O Hf O O Hf O O Hf O O O Hf Hf O Hf O O O O Hf Hf O O Hf O O O O O Hf O O O Ba O Ba Ba O O Ba", "tags": "10011000111011110011001000001110011011000111110101101001111000011100110012112122211122112221111112212122222121121222112122112111221221122111222111111111", "positions_angstrom": [[8.756, 8.912, 12.734], [8.002, 7.991, 5.996], [7.133, 3.147, 7.367], [7.647, 6.72, 9.489], [9.692, 6.778, 11.481], [8.863, 3.274, 5.46], [6.727, 7.056, 5.61], [1.797, 2.548, 8.446], [2.553, 6.61, 16.74], [1.906, 6.169, 12.842], [3.574, 6.81, 11.052], [3.029, 1.208, 6.532], [0.616, 9.092, 11.479], [9.61, 3.222, 16.075], [8.477, 2.769, 10.639], [3.318, 7.013, 12.666], [7.755, 9.486, 5.335], [6.931, 1.698, 5.111], [1.763, 4.666, 12.161], [3.964, 9.854, 12.06], [6.109, 5.636, 7.743], [7.339, 0.576, 7.471], [9.98, 2.195, 10.367], [2.779, 5.827, 8.348], [5.842, 5.8, 6.156], [6.678, 1.872, 8.238], [9.803, 2.257, 7.915], [6.895, 0.259, 5.912], [4.135, 8.841, 9.396], [0.199, 4.441, 11.924], [9.313, 5.244, 11.696], [10.271, 7.116, 8.128], [10.006, 3.238, 6.597], [2.703, 0.243, 11.401], [5.925, 1.035, 16.331], [5.298, 10.439, 5.914], [5.112, 5.215, 9.94], [7.862, 3.514, 13.498], [10.113, 4.796, 7.043], [2.876, 5.554, 6.748], [8.895, 7.682, 8.786], [7.242, 2.117, 9.752], [8.012, 2.509, 12.191], [4.826, 9.453, 10.725], [9.602, 8.449, 11.5], [8.419, 4.997, 13.052], [8.03, 8.326, 7.581], [2.604, 4.528, 10.72], [1.516, 6.285, 6.163], [4.951, 0.091, 13.037], [1.62, 9.863, 10.485], [4.183, 9.732, 8.08], [8.615, 2.944, 14.787], [0.881, 2.665, 5.948], [4.234, 6.1, 6.025], [9.15, 8.758, 9.946], [3.198, 8.624, 12.816], [2.524, 8.763, 9.682], [3.492, 5.639, 9.889], [3.01, 3.944, 6.555], [10.464, 6.344, 6.704], [6.355, 4.455, 5.34], [4.367, 0.51, 7.118], [8.558, 4.4, 10.508], [0.886, 0.327, 9.397], [6.101, 6.335, 9.15], [2.219, 2.569, 6.866], [7.271, 3.165, 5.755], [0.402, 1.838, 9.053], [5.046, 7.566, 9.018], [9.401, 7.14, 5.698], [5.075, 1.674, 8.02], [8.966, 4.095, 17.228], [9.192, 10.117, 22.462], [3.864, 7.486, 19.234], [1.42, 8.952, 15.827], [5.692, 8.653, 21.068], [9.041, 8.629, 18.17], [2.192, 0.876, 20.882], [2.193, 3.402, 21.07], [7.443, 0.91, 22.837], [0.218, 10.39, 16.163], [4.092, 2.208, 19.272], [10.438, 10.142, 18.207], [7.441, 7.535, 21.358], [3.94, 6.161, 22.829], [5.468, 6.01, 17.573], [2.144, 2.79, 15.083], [2.192, 10.118, 22.463], [3.943, 8.969, 22.889], [9.19, 0.871, 20.878], [5.629, 4.583, 18.98], [7.781, 10.318, 18.295], [0.872, 4.768, 18.578], [2.422, 2.236, 16.999], [7.469, 2.15, 19.281], [9.216, 1.261, 18.741], [3.942, 0.911, 22.833], [2.192, 8.652, 21.071], [4.305, 6.543, 13.833], [5.693, 6.128, 20.876], [2.258, 3.086, 18.731], [3.942, 2.286, 21.362], [9.192, 3.396, 21.073], [5.692, 4.87, 22.458], [7.439, 3.721, 22.888], [3.941, 7.537, 21.36], [5.853, 1.151, 18.43], [7.441, 8.969, 22.885], [4.277, 6.263, 15.91], [9.118, 6.808, 17.294], [0.443, 3.718, 22.888], [9.693, 1.724, 16.742], [5.693, 10.12, 22.462], [9.194, 8.648, 21.07], [0.439, 6.159, 22.838], [9.33, 5.437, 18.7], [2.38, 3.558, 13.108], [9.196, 6.12, 20.877], [2.152, 6.366, 18.725], [2.186, 6.125, 20.879], [3.943, 3.72, 22.888], [5.778, 3.201, 17.572], [5.542, 8.082, 18.294], [0.442, 7.531, 21.363], [3.95, 4.305, 15.678], [5.382, 2.855, 15.623], [5.304, 8.1, 16.23], [0.443, 8.968, 22.889], [7.442, 6.162, 22.829], [7.502, 4.941, 19.269], [2.192, 4.869, 22.461], [7.441, 2.284, 21.363], [0.44, 2.248, 19.283], [1.159, 1.12, 14.837], [0.442, 2.283, 21.362], [5.692, 3.403, 21.067], [0.31, 7.352, 19.183], [3.958, 1.959, 14.596], [9.131, 9.177, 16.089], [5.695, 0.877, 20.881], [9.192, 4.868, 22.462], [0.44, 0.908, 22.833], [0.448, 3.916, 15.463], [6.303, 3.519, 13.907], [7.095, 9.593, 14.516], [3.458, 4.755, 18.893], [4.57, 2.549, 12.071], [3.652, 10.103, 15.729], [4.876, 9.934, 18.284], [7.387, 7.818, 19.155], [0.174, 6.879, 15.215]]}, "structure_after_r2SCAN": {"cell_angstrom": [10.5, 10.5, 28.0], "elements": "O Si O O O O O O O O O O O Si Si Si O O Si Si O O O O Si Si O Si Si O Si O Si O O O O Si O Si Si O O O Si O O O O O Si O O O O O O O Si O Si O Si O O Si Si Si Si O O O O Hf O O O Hf O O O Hf O O Hf O O Hf Hf O O Hf O O O O Hf O O O O Hf Hf O Hf O Hf Hf O Hf O O O Hf O O Hf O O Hf O O O Hf Hf O Hf O O O O Hf Hf O O Hf O O O O O Hf O O O Ba O Ba Ba O O Ba", "tags": "10011000111011110011001000001110011011000111110101101001111000011100110012112122211122112221111112212122222121121222112122112111221221122111222111111111", "positions_angstrom": [[8.789, 8.776, 12.704], [8.002, 7.991, 5.996], [7.133, 3.147, 7.367], [7.652, 6.721, 9.484], [9.792, 6.778, 11.249], [8.863, 3.274, 5.46], [6.727, 7.056, 5.61], [1.797, 2.548, 8.446], [2.639, 6.763, 16.538], [1.949, 6.185, 12.76], [3.596, 6.85, 10.969], [3.029, 1.208, 6.532], [0.617, 9.119, 11.425], [9.691, 3.378, 15.908], [8.526, 2.772, 10.582], [3.348, 7.048, 12.584], [7.755, 9.486, 5.335], [6.931, 1.698, 5.111], [1.786, 4.689, 12.083], [3.955, 9.875, 12.014], [6.109, 5.636, 7.743], [7.339, 0.576, 7.471], [10.013, 2.147, 10.355], [2.779, 5.827, 8.348], [5.842, 5.8, 6.156], [6.678, 1.872, 8.238], [9.803, 2.257, 7.915], [6.895, 0.259, 5.912], [4.13, 8.816, 9.382], [0.227, 4.452, 11.837], [9.368, 5.269, 11.537], [10.271, 7.116, 8.128], [10.006, 3.238, 6.597], [2.713, 0.256, 11.306], [6.01, 1.17, 16.163], [5.298, 10.439, 5.914], [5.133, 5.221, 9.929], [7.881, 3.644, 13.37], [10.113, 4.796, 7.043], [2.876, 5.554, 6.748], [8.895, 7.682, 8.786], [7.27, 2.107, 9.732], [8.065, 2.571, 12.128], [4.827, 9.43, 10.698], [9.629, 8.434, 11.432], [8.418, 5.108, 12.858], [8.03, 8.326, 7.581], [2.615, 4.548, 10.648], [1.516, 6.285, 6.163], [4.939, 0.133, 12.969], [1.63, 9.858, 10.426], [4.183, 9.732, 8.08], [8.639, 3.127, 14.664], [0.881, 2.665, 5.948], [4.234, 6.1, 6.025], [9.127, 8.806, 9.902], [3.164, 8.648, 12.735], [2.513, 8.742, 9.626], [3.515, 5.648, 9.86], [3.01, 3.944, 6.555], [10.464, 6.344, 6.704], [6.355, 4.455, 5.34], [4.367, 0.51, 7.118], [8.642, 4.386, 10.351], [0.9, 0.297, 9.308], [6.108, 6.342, 9.147], [2.219, 2.569, 6.866], [7.271, 3.165, 5.755], [0.413, 1.812, 9.034], [5.068, 7.572, 8.962], [9.401, 7.14, 5.698], [5.075, 1.674, 8.02], [9.068, 4.266, 17.054], [9.288, 10.294, 22.259], [3.946, 7.657, 19.026], [1.478, 9.086, 15.663], [5.788, 8.831, 20.866], [9.153, 8.765, 18.028], [2.288, 1.054, 20.679], [2.289, 3.579, 20.867], [7.539, 1.088, 22.635], [0.274, 10.52, 15.985], [4.194, 2.385, 19.067], [10.532, 10.299, 18.024], [7.538, 7.712, 21.155], [4.037, 6.338, 22.627], [5.583, 6.166, 17.407], [2.194, 2.863, 14.95], [2.289, 10.296, 22.26], [4.04, 9.146, 22.687], [9.286, 1.048, 20.676], [5.724, 4.727, 18.81], [7.878, 10.465, 18.133], [0.962, 4.933, 18.385], [2.468, 2.324, 16.854], [7.577, 2.317, 19.082], [9.313, 1.418, 18.558], [4.039, 1.088, 22.63], [2.289, 8.829, 20.868], [4.409, 6.595, 13.676], [5.789, 6.305, 20.674], [2.341, 3.253, 18.561], [4.038, 2.463, 21.16], [9.288, 3.574, 20.871], [5.789, 5.047, 22.256], [7.535, 3.898, 22.685], [4.037, 7.714, 21.157], [5.964, 1.305, 18.272], [7.537, 9.146, 22.682], [4.37, 6.379, 15.775], [9.188, 6.955, 17.13], [0.54, 3.895, 22.685], [9.781, 1.879, 16.551], [5.789, 10.297, 22.259], [9.29, 8.825, 20.867], [0.536, 6.336, 22.635], [9.414, 5.583, 18.535], [2.434, 3.572, 12.982], [9.292, 6.298, 20.674], [2.243, 6.528, 18.535], [2.283, 6.302, 20.677], [4.039, 3.897, 22.685], [5.89, 3.355, 17.396], [5.644, 8.224, 18.131], [0.538, 7.709, 21.161], [4.021, 4.427, 15.546], [5.453, 2.988, 15.475], [5.384, 8.246, 16.053], [0.539, 9.145, 22.687], [7.538, 6.339, 22.627], [7.596, 5.067, 19.101], [2.288, 5.046, 22.258], [7.537, 2.461, 21.161], [0.519, 2.427, 19.084], [1.214, 1.226, 14.631], [0.539, 2.46, 21.159], [5.788, 3.58, 20.865], [0.4, 7.533, 18.975], [4.03, 2.065, 14.474], [9.203, 9.306, 15.926], [5.791, 1.054, 20.678], [9.289, 5.046, 22.259], [0.536, 1.086, 22.631], [0.524, 4.046, 15.264], [6.318, 3.657, 13.728], [7.114, 9.668, 14.469], [3.543, 4.924, 18.683], [4.591, 2.57, 11.991], [3.706, 10.244, 15.716], [4.999, 10.078, 18.117], [7.49, 7.962, 18.979], [0.216, 7.017, 15.066]]}, "run_times": ["melt and quench of 2 cells with the learned potential PET-MAD, 64 runs (152 atoms): 2,449 to 5,325 s each on 4 vCPUs (AMD EPYC, Intel Xeon).", "r²SCAN relaxation, 127 runs (152 atoms): 85 to 1,193 s each on 16 vCPUs (AMD EPYC, Intel Xeon).", "HSE06 single point, 4 runs (152 atoms): 328 to 542 s each on 16 vCPUs (AMD EPYC)."]}